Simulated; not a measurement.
{"title": "GeF₄ leaving (*Si)GeF₃, with a neighbour's F, on Si(100)-(2×1), with one F on each dimer atom (after 2 F₂)", "sort": "elimination of a saturated product", "process": "chemical etching, by neutral molecules or atoms in a vacuum, with no ions, light or solvent", "equation": "(*Si)GeF₃ + *Si–F → *Si + *Si + GeF₄(g)", "notation": "A star marks an atom that is bound to the rest of the solid, a dot a dangling bond, and (g) one molecule or atom in the gas.", "surface": "Si(100)-(2×1), with one F on each dimer atom. Ge took the place of the reacting Si atom. The surface had already been through (*Si)₂(*SiF)GeF + F₂(g) → (*Si)₂GeF₂ + *SiF₂. Then came (*Si)₂GeF₂ + F₂(g) → (*Si)GeF₃ + *SiF. Each earlier step gave the lowest such product that a search found, whatever its barrier. A freer search of one of those steps ended with another bond broken, and the search for this step didn't start from that form, whatever its energy.", "series": [{"series": "A surface atom takes a neighbour's end group (the surface: Si(100)-(2×1), with one F on each dimer atom; the site: 1; the atom's end groups: F₃; the atom's bonds to the solid: 1; the earlier steps: 2 × F₂; the group that moves: F)", "what_changes": "the reacting element", "here": "Ge"}, {"series": "A surface atom takes a neighbour's end group (the surface: Si(100)-(2×1), with one X on each dimer atom; the site: 1; the atom's end groups: X₃; the atom's bonds to the solid: 1; the earlier steps: 2 × X₂; the reacting element: Ge; the group that moves: X)", "what_changes": "the halogen X", "here": "F"}], "method": {"slab": "The slab was cut from the bulk crystal, with 7 atomic layers and an H-capped back. The lowest 2 layers and their H are held. For this record DFT relaxed all but the 32 held atoms of the slab's 84 (GeSi₅₅H₁₆F₁₂), in a periodic cell of 10.87 by 10.87 Å at 90° (1.18 nm²) that is 25 Å high.", "dft": "Plane-wave PAW DFT, with a cutoff of 570 eV (around which the plane waves fade out), a 2×2 mesh of k-points shifted from Γ by 0.5 and 0.5 of a step, Gaussian smearing of 0.01 eV and a dipole correction. Each gas is one molecule in a box, at the same cutoff. Structures were converged on r²SCAN+rVV10's own forces, to 0.03 eV/Å unless a doubt says otherwise, by our optimiser, in which a learned potential only chooses the next point. Each energy is then a single point with a search for lower electronic states, magnetic ones included. The values in HSE06-D3(BJ), rev-vdW-DF2 and RPBE are such single points on r²SCAN+rVV10's structures, and not those methods' own minima or saddles. RPBE has no dispersion term, so can put a state that dispersion binds, as it does a large adsorbed molecule, far too high.", "search": "Paths were searched with the potential PET-MAD (PET-MAD-S 1.6, learned from r²SCAN without spin), with D3(BJ) added. From 2 choices of reacting atoms it relaxed 96 poses with the bonds half made, tried to climb from 3 of them to saddles, and drove the bonds from 10 other starts, and found 4 paths, repeats included. 5 of the lowest paths were then tried in DFT. The record gives the lowest, preferring those without side reactions. Each saddle has a negative curvature in DFT, and was followed down on both sides. A lower path, or another reaction altogether, may exist. Beside those counts, a second search from 22 new starts, with another learned potential, offered DFT two further paths. The path that is given came from it. The lowest product was also sought by a second search, from new starts.", "clusters": "A value “on a cluster” is the slab's in HSE06-D3(BJ), plus the named method's less HSE06-D3(BJ)'s on H18F4GeSi11, which is cut from each structure around the reacting atoms, with H on its 18 cut bonds. A gas is its own cluster. Those runs are the DFT code's, all-electron and scalar-relativistic, with the functionals in x2c-TZVPPall with added diffuse functions, and with no counterpoise correction. Whatever the cluster leaves out, such as most of a molecule's binding by dispersion, stays the hybrid's. As a test of the cut, the change from r²SCAN+rVV10 to HSE06-D3(BJ) in the barrier differs by 0.05 eV between cluster and slab, or 2% of that value.", "zero_point_terms": "They are harmonic, from the vibrations of 13 atoms at and around the reacting bonds, with all the others held."}, "known_errors": ["Against seven measured activation energies of eliminations from silanes, halodisilanes and germanes in the gas, r²SCAN+rVV10 with zero-point terms was off by 0.18 eV on average (8%), and missed our mark on the changes between like reactions (0.28 eV off, or about 100% of their mean size). On those molecules ωB97M-V (7%) and CCSD(T) (5%) met our marks. Taking SiF₂, SiCl₂, GeCl₂ or GeBr₂ out of a whole dimer on a perfect (100) terrace needed about twice the energy that their measured desorption temperatures imply (2.1 eV or 93% more, for an assumed prefactor of 10¹⁴ per second), which missed our mark, so a real face probably loses them by another route.", "In a random 44 steps with a whole barrier, a harder search from another seed moved that by a mean 0.04 eV (3%), and lowered no highest saddle by over 0.05 eV, but in two it found only a barrier 0.3 or 0.5 eV (5 or 48%) higher. Of eight with a partial or stray path, it lowered one by 1.05 eV (75% of those barriers' mean). Of 11 with no barrier, it gave a saddle in one. ", "Energies are electronic ones, extrapolated to no smearing, with no zero-point, thermal or entropy terms and no spin–orbit coupling. They hold for this slab and coverage, and the slab's size wasn't varied for this case.", "A surface that earlier steps prepared may not be in its lowest form. ", "The earlier steps leave the group in a pit, where its neighbours' new atoms can press on it, and its leaving relieves that strain. "], "reacting_bonds": {"mechanism_searched": "The reacting Ge atom takes F from a nearby atom, and leaves. The two atoms that lose a bond are free to join.", "site_and_mechanism": "from a nearby atom", "bonds_to_form": ["Ge49–F84"], "bonds_to_break": ["Si48–F84", "Ge49–Si41"], "pairs_that_the_search_drew_together": ["Si48–Si41"]}, "outcome": "One saddle was found on the path. The step's largest rise is from the surface before the step to the products apart.", "values": [{"quantity": "barrier", "definition": "The energy of the saddle less that of the surface before the step.", "eV": {"r²SCAN+rVV10": 2.48, "HSE06-D3(BJ)": 2.42, "rev-vdW-DF2": 2.24, "RPBE": 1.94, "ωB97M-V on a cluster": 2.75}, "agreement": "The slab's 3 methods with dispersion span 0.24 eV, or 10% of r²SCAN+rVV10's value.", "zero_point_term_to_add_eV": {"r²SCAN+rVV10": -0.05}}, {"quantity": "reverse barrier", "definition": "The energy of the saddle less that of the path's end.", "eV": {"r²SCAN+rVV10": 0.48, "HSE06-D3(BJ)": 0.56, "rev-vdW-DF2": 0.46, "RPBE": 0.68, "ωB97M-V on a cluster": 0.56}, "agreement": "The slab's 3 methods with dispersion span 0.10 eV, or 21% of r²SCAN+rVV10's value.", "zero_point_term_to_add_eV": {"r²SCAN+rVV10": -0.01}}, {"quantity": "largest rise", "definition": "Each method's own largest rise from one state to a later one, between the reactants and the products, among the states that it calculated. In r²SCAN+rVV10 it's from the surface before the step to the products apart.", "eV": {"r²SCAN+rVV10": 2.53, "HSE06-D3(BJ)": 2.42, "rev-vdW-DF2": 2.24, "RPBE": 1.94, "ωB97M-V on a cluster": 2.75}, "agreement": "The slab's 3 methods with dispersion span 0.29 eV, or 11% of r²SCAN+rVV10's value.", "zero_point_term_to_add_eV": {"r²SCAN+rVV10": -0.06}}, {"quantity": "reaction energy", "definition": "The energy of the products apart less that of the surface before the step. It's negative where the step releases energy. The surface after is the lowest of 2 relaxed forms.", "eV": {"r²SCAN+rVV10": 2.53, "HSE06-D3(BJ)": 2.31, "rev-vdW-DF2": 2.16, "RPBE": 0.96, "ωB97M-V on a cluster": 2.64}, "agreement": "The slab's 3 methods with dispersion agree on the sign, and span 0.37 eV, or 15% of r²SCAN+rVV10's value. RPBE, without dispersion, has the same sign as r²SCAN+rVV10.", "zero_point_term_to_add_eV": {"r²SCAN+rVV10": -0.06}}, {"quantity": "reaction energy before anything leaves", "definition": "The energy of the path's end less that of the surface before the step.", "eV": {"r²SCAN+rVV10": 2.0, "HSE06-D3(BJ)": 1.87, "rev-vdW-DF2": 1.78, "RPBE": 1.26, "ωB97M-V on a cluster": 2.2}, "agreement": "The slab's 3 methods with dispersion agree on the sign, and span 0.22 eV, or 11% of r²SCAN+rVV10's value. RPBE, without dispersion, has the same sign as r²SCAN+rVV10.", "zero_point_term_to_add_eV": {"r²SCAN+rVV10": -0.04}}, {"quantity": "desorption energy of what leaves", "definition": "The energy of the products apart less that of the path's end. It includes the surface's relaxation afterwards, and no barrier to it was searched for.", "eV": {"r²SCAN+rVV10": 0.53, "HSE06-D3(BJ)": 0.45, "rev-vdW-DF2": 0.38, "RPBE": -0.3, "ωB97M-V on a cluster": 0.44}, "agreement": "The slab's 3 methods with dispersion agree on the sign, and span 0.15 eV, or 28% of r²SCAN+rVV10's value. RPBE, without dispersion, has the opposite sign to r²SCAN+rVV10.", "zero_point_term_to_add_eV": {"r²SCAN+rVV10": -0.02}}], "rate_constants": {"about": "log₁₀ of rates in s⁻¹ over one saddle at one site, by harmonic transition-state theory. Each takes its method's energies, and r²SCAN+rVV10's quantum vibrations of the atoms that the zero-point terms cover, with those under 50 cm⁻¹ raised to that. The spread is that of the methods with dispersion. It isn't the whole error, since tunnelling, other paths, anharmonic motion and the other atoms' entropy are left out. None is given where a barrier is too low for the theory, or from a molecule that the method binds by under 3kT. They haven't been checked against measurements, and aren't rates of growth or etching.", "tables": [{"of": "From the surface before the step over the saddle.", "rates": [{"celsius": 25, "log10_per_second": {"r²SCAN+rVV10": -28.0, "HSE06-D3(BJ)": -27.1, "rev-vdW-DF2": -23.9, "RPBE": -19.0, "ωB97M-V on a cluster": -32.6}, "spread_in_decades": 8.7}, {"celsius": 250, "log10_per_second": {"r²SCAN+rVV10": -10.1, "HSE06-D3(BJ)": -9.6, "rev-vdW-DF2": -7.8, "RPBE": -4.9, "ωB97M-V on a cluster": -12.7}, "spread_in_decades": 4.9}, {"celsius": 600, "log10_per_second": {"r²SCAN+rVV10": -0.6, "HSE06-D3(BJ)": -0.2, "rev-vdW-DF2": 0.8, "RPBE": 2.5, "ωB97M-V on a cluster": -2.1}, "spread_in_decades": 2.9}]}, {"of": "Backwards from the path's end over the saddle.", "rates": [{"celsius": 25, "log10_per_second": {"r²SCAN+rVV10": 4.1, "HSE06-D3(BJ)": 2.8, "rev-vdW-DF2": 4.5, "RPBE": null, "ωB97M-V on a cluster": 2.8}, "spread_in_decades": 1.7}, {"celsius": 250, "log10_per_second": {"r²SCAN+rVV10": 7.6, "HSE06-D3(BJ)": 6.8, "rev-vdW-DF2": 7.7, "RPBE": null, "ωB97M-V on a cluster": 6.8}, "spread_in_decades": 0.9}, {"celsius": 600, "log10_per_second": {"r²SCAN+rVV10": 9.4, "HSE06-D3(BJ)": 8.9, "rev-vdW-DF2": 9.5, "RPBE": null, "ωB97M-V on a cluster": 8.9}, "spread_in_decades": 0.6}]}]}, "notes": ["A separate search over sites and conformers found no product of this equation alone that lies more than 0.05 eV below this path's.", "HSE06-D3(BJ)'s values, and those on a cluster that build on them, are less sure, since the program warned of the saddle (dispersion reference change)."], "states": {"about": "All of these are r²SCAN+rVV10's, unless a key names another method. An atom's number is its place in the cell, and a bonded neighbour is any atom within about 1.3 times the sum of the covalent radii, which at a saddle can be a mere contact. Energies count from the surface before the step, with any arriving gas far away. An imaginary wavenumber is from DFT's curvature along a direction that the optimiser's model gave, so its size is a lower limit. Bader's charges are left out where their basins were doubtful, and on a slab with covalent bonds between like atoms, where their signs can mislead. Löwdin's are on another scale, and are too positive by the electrons that their orbitals miss, as their mean shows. A slab's gap and edges are those of the whole thin slab at its k-points, surface states and underside included, so they aren't the material's own. Those points omit Γ, so they can overstate even the slab's gap, and serve only to compare states. Where a molecule has no bound empty level, its LUMO is a state of its box. The dipole is the whole cell's, and is positive where its positive end is on top.", "in_order": [{"state": "the surface before the step", "is": "a minimum", "energy_eV": 0.0, "lengths_Å": {"Ge49–F84": 2.45, "Si48–F84": 1.65, "Ge49–Si41": 2.38, "Si48–Si41": 4.17}, "bonded_neighbours_Å": {"Si41": "Si50 2.35, Si34 2.36, Si37 2.36, Ge49 2.38", "Si48": "F84 1.65, Si36 2.33, Si56 2.33, Si33 2.37", "Ge49": "F81 1.70, F73 1.74, F83 1.75, Si41 2.38", "F84": "Si48 1.65"}, "loewdin_charges_e": {"Si41": -0.04, "Si48": 0.6, "Ge49": 1.48, "F84": -0.46, "mean of all atoms": 0.04}, "gap_eV": {"r²SCAN+rVV10": 1.61, "HSE06-D3(BJ)": 2.08}, "band_edges_from_the_vacuum_eV": {"r²SCAN+rVV10": {"highest_filled": -7.07, "lowest_empty": -5.46}, "HSE06-D3(BJ)": {"highest_filled": -7.46, "lowest_empty": -5.39}}, "dipole_e_Å": -1.22}, {"state": "the path's start", "is": "a minimum", "energy_eV": 0.0, "lengths_Å": {"Ge49–F84": 2.46, "Si48–F84": 1.65, "Ge49–Si41": 2.38, "Si48–Si41": 4.17}}, {"state": "the saddle", "is": "a saddle", "energy_eV": 2.48, "lengths_Å": {"Ge49–F84": 1.75, "Si48–F84": 2.48, "Ge49–Si41": 3.02, "Si48–Si41": 3.72}, "angles_deg": {"Si48–F84–Ge49": 139, "Si41–Ge49–F84": 85}, "imaginary_wavenumber_per_cm": 109, "bonded_neighbours_Å": {"Si41": "Si37 2.35, Si34 2.36, Si50 2.39", "Si48": "Si36 2.33, Si33 2.34, Si56 2.37", "Ge49": "F81 1.69, F73 1.70, F83 1.72, F84 1.75", "F84": "Ge49 1.75"}, "loewdin_charges_e": {"Si41": -0.18, "Si48": 0.21, "Ge49": 1.85, "F84": -0.46, "mean of all atoms": 0.04}, "gap_eV": {"r²SCAN+rVV10": 0.86, "HSE06-D3(BJ)": 1.21}, "dipole_e_Å": -1.15}, {"state": "the path's end", "is": "a minimum", "energy_eV": 2.0, "lengths_Å": {"Ge49–F84": 1.7, "Si48–F84": 3.14, "Ge49–Si41": 4.03, "Si48–Si41": 3.05}, "bonded_neighbours_Å": {"Si41": "Si37 2.35, Si34 2.38, Si50 2.46", "Si48": "Si36 2.36, Si33 2.38, Si56 2.46", "Ge49": "F81 1.68, F73 1.69, F84 1.70, F83 1.70", "F84": "Ge49 1.70"}, "loewdin_charges_e": {"Si41": 0.0, "Si48": 0.01, "Ge49": 1.99, "F84": -0.46, "mean of all atoms": 0.04}, "gap_eV": {"r²SCAN+rVV10": 0.94, "HSE06-D3(BJ)": 1.35}, "dipole_e_Å": -0.85}, {"state": "the surface after the step", "is": "a minimum", "lengths_Å": {"Si48–Si41": 3.05}, "bonded_neighbours_Å": {"Si41": "Si37 2.36, Si34 2.38, Si50 2.46", "Si48": "Si36 2.36, Si33 2.38, Si56 2.46"}, "loewdin_charges_e": {"Si41": 0.0, "Si48": 0.0, "mean of all atoms": 0.04}, "gap_eV": {"r²SCAN+rVV10": 0.92, "HSE06-D3(BJ)": 1.34}, "band_edges_from_the_vacuum_eV": {"r²SCAN+rVV10": {"highest_filled": -6.67, "lowest_empty": -5.75}, "HSE06-D3(BJ)": {"highest_filled": -7.03, "lowest_empty": -5.69}}, "dipole_e_Å": -0.92}, {"state": "the leaving gas", "is": "a molecule of GeF₄", "lengths_Å": {"Ge49–F84": 1.69}, "bonded_neighbours_Å": {"Ge49": "F83 1.69, F73 1.69, F81 1.69, F84 1.69", "F84": "Ge49 1.69"}, "loewdin_charges_e": {"Ge49": 2.04, "F84": -0.45, "mean of all atoms": 0.05}, "homo_lumo_gap_eV": {"r²SCAN+rVV10": 8.29, "HSE06-D3(BJ)": 9.84}}]}, "structures": {"about": "Positions in Å of the reacting groups and the atoms that hold them, with the vacuum along +z. The minima and saddles are r²SCAN+rVV10's. The slab is periodic in its plane, so two bonded atoms may be printed a cell apart.", "the path's start": "Si33 0.04 5.45 12.48; Si34 2.73 8.24 12.43; Si36 2.71 2.65 12.20; Si37 5.35 5.38 12.35; Si41 4.23 6.94 13.71; Si48 1.39 3.90 13.66; Ge49 2.86 6.67 15.63; Si50 6.07 7.75 14.93; Si56 0.47 2.20 14.96; F73 3.22 5.80 17.05; F81 1.16 6.35 15.36; F83 2.71 8.32 16.15; F84 2.64 4.48 14.55", "the saddle": "Si33 -0.02 5.48 12.44; Si34 2.74 8.14 12.47; Si36 2.78 2.75 12.27; Si37 5.37 5.42 12.33; Si41 3.98 6.63 13.79; Si48 1.36 4.01 13.63; Ge49 2.66 6.43 16.50; Si50 5.85 7.62 14.90; Si56 0.53 2.23 14.96; F73 4.19 5.78 16.89; F81 1.91 6.50 18.02; F83 2.61 8.08 16.01; F84 1.51 5.39 15.68", "the path's end": "Si33 0.03 5.47 12.48; Si34 2.69 8.13 12.47; Si36 2.77 2.78 12.27; Si37 5.37 5.39 12.27; Si41 3.85 6.46 13.71; Si48 1.69 4.30 13.71; Ge49 1.81 6.69 17.18; Si50 5.74 7.48 14.92; Si56 0.67 2.42 14.92; F73 3.09 5.64 17.51; F81 1.19 7.28 18.62; F83 2.46 7.92 16.20; F84 0.67 5.81 16.28"}, "run_times": ["r²SCAN+rVV10 relaxation, with the learned potential PET-MAD choosing the steps, 13 runs (79 to 84 atoms): 28 to 222 s each on 16 vCPUs (AMD EPYC, Intel Xeon).", "r²SCAN+rVV10 single point, with a search for lower electronic states, 18 runs (79 to 84 atoms): 47 to 246 s each on 16 vCPUs (AMD EPYC, Intel Xeon).", "search for the lowest product with the learned potential PET-MAD and D3(BJ), 4 runs (82 to 84 atoms): 176 to 406 s each on 16 vCPUs (AMD EPYC).", "r²SCAN+rVV10 relaxation of a molecule in the DFT code, with the learned potential PET-MAD choosing the steps, 3 runs (2 to 5 atoms): 16 to 26 s each on 8 vCPUs (AMD EPYC, Intel Xeon).", "r²SCAN+rVV10 single point of a molecule in the DFT code, with a search for lower electronic states, 3 runs (2 to 5 atoms): 15 to 41 s each on 8 vCPUs (AMD EPYC).", "relaxations with the learned potential PET-MAD and D3(BJ) (84 atoms): 204 s on 8 vCPUs (AMD EPYC).", "search for the step's paths with the learned potential PET-MAD and D3(BJ) (84 atoms): 2,582 s on 16 vCPUs (AMD EPYC).", "starts for a second search with the learned potential PET-MAD and D3(BJ) (84 atoms): 244 s on 8 vCPUs (AMD EPYC).", "searches for saddles and their ends with a learned potential, and not DFT (84 atoms): 16 s on one shared H100.", "single points on a second search's paths with the learned potential PET-MAD and D3(BJ) (84 atoms): 67 s on 4 vCPUs (AMD EPYC).", "r²SCAN+rVV10 search for saddles and their ends in the DFT code, with the learned potential PET-MAD choosing the steps (84 atoms): 2,703 s on 16 vCPUs (Intel Xeon).", "first guesses at the step's saddles with the learned potential PET-MAD and D3(BJ) (84 atoms): 125 s on 16 vCPUs (Intel Xeon).", "relaxations with a learned potential, and not DFT (79 atoms): 9 s on one shared H100.", "checks of the proposed structures with the learned potential PET-MAD and D3(BJ) (84 atoms): 29 s on 8 vCPUs (AMD EPYC).", "rev-vdW-DF2 single point of a molecule in the DFT code, with a search for lower electronic states (5 atoms): 19 s on 8 vCPUs (Intel Xeon).", "RPBE single point of a molecule in the DFT code, with a search for lower electronic states (5 atoms): 11 s on 8 vCPUs (AMD EPYC).", "HSE06-D3(BJ) single point of a molecule in the DFT code, with a search for lower electronic states (5 atoms): 15 s on 8 vCPUs (AMD EPYC).", "rev-vdW-DF2 single point, with a search for lower electronic states (84 atoms): 56 s on 16 vCPUs (AMD EPYC).", "RPBE single point, with a search for lower electronic states (84 atoms): 50 s on 16 vCPUs (Intel Xeon).", "HSE06-D3(BJ) single point, with a search for lower electronic states (84 atoms): 19 s on one H100.", "rev-vdW-DF2 single points on 3 structures in the DFT code, with a search for lower electronic states (84 atoms): 267 s on 16 vCPUs (AMD EPYC).", "RPBE single points on 3 structures in the DFT code, with a search for lower electronic states (84 atoms): 154 s on 16 vCPUs (AMD EPYC).", "HSE06-D3(BJ) single points on 3 structures in the DFT code, with a search for lower electronic states (84 atoms): 62 s on one H200.", "r²SCAN+rVV10 force constants by finite differences in the DFT code, 4 runs (79 to 84 atoms): 603 to 757 s each on 16 vCPUs (AMD EPYC, Intel Xeon).", "r²SCAN+rVV10 force constants by finite differences in the DFT code (5 atoms): 125 s on 8 vCPUs (Intel Xeon).", "single points of a molecule or a capped cluster in HSE06-D3(BJ), ωB97M-V, r²SCAN+rVV10, in a triple-zeta basis, in the DFT code, 3 runs (34 atoms): 45 to 62 s each on 16 vCPUs (AMD EPYC, Intel Xeon).", "single points of a molecule or a capped cluster in HSE06-D3(BJ), ωB97M-V, r²SCAN+rVV10, in a triple-zeta basis, in the DFT code, 2 runs (5 to 29 atoms): 5 to 65 s each on 8 vCPUs (AMD EPYC)."]}